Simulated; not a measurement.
{"formula": "MgSb2H2F14", "space_group": "Pnma", "property": "relaxed structure and formation energy", "method": {"name": "r²SCAN", "program": "dft", "known_error": "On oxides and halides in our tests, it missed measured formation enthalpies by 0.07 eV per atom and volumes by 1% on average. Its competing phases and elements may have used any of our builds. Put on one zero, their energies agreed within 0.13 meV per atom in nine of ten, but about one magnetic run in fifty ended in another state."}, "notes": ["The values with spin–orbit coupling rest on a further run, with no atom moved. All the others leave it out.", "The hull is built from a list of measured and predicted phases of these elements, in the same method. Most of those were relaxed by a learned potential and then loosely by DFT, which in a few left the potential's cell as it was.", "A label such as Sb1 counts that element's sites, in the structure's order.", "The formation energy is relative to hcp Mg, rhombohedral Sb, H₂ molecules and F₂ molecules.", "Our list of phases has no other structure of this formula, so none was compared.", "The gap of a halide in r²SCAN is typically 25 to 35% too narrow, by our tests."], "structure": {"cell": {"a": 12.873, "b": 12.352, "c": 6.717}, "sites": [["Mg", "4c", 0.0912, 0.25, 0.2764], ["Sb", "4a", 0, 0, 0], ["Sb", "4c", 0.3318, 0.25, 0.9666], ["H", "8d", 0.0865, 0.0932, 0.5728], ["F", "4c", 0.2196, 0.25, 0.79], ["F", "4c", 0.2368, 0.25, 0.1927], ["F", "4c", 0.4388, 0.25, 0.7763], ["F", "4c", 0.4412, 0.25, 0.1687], ["F", "8d", 0.0257, 0.027, 0.7247], ["F", "8d", 0.0637, 0.1361, 0.0692], ["F", "8d", 0.1208, 0.1331, 0.4693], ["F", "8d", 0.1285, 0.5671, 0.0189], ["F", "8d", 0.1679, 0.5991, 0.4841]], "relaxed_in": "r²SCAN", "before_relaxation": {"source": "a measured one from the Crystallography Open Database", "space_group": "Pnma", "cell": {"a": 12.491, "b": 12.302, "c": 6.991}, "sites": [["Mg", "4c", 0.0902, 0.25, 0.2766], ["Sb", "4a", 0, 0, 0], ["Sb", "4c", 0.3286, 0.25, 0.955], ["H", "8d", 0.123, 0.124, 0.6], ["F", "4c", 0.2108, 0.25, 0.7946], ["F", "4c", 0.2352, 0.25, 0.1735], ["F", "4c", 0.4306, 0.25, 0.7633], ["F", "4c", 0.4418, 0.25, 0.1403], ["F", "8d", 0.0379, 0.0358, 0.7497], ["F", "8d", 0.0509, 0.1375, 0.0881], ["F", "8d", 0.1288, 0.1345, 0.4595], ["F", "8d", 0.1337, 0.5585, 0.0384], ["F", "8d", 0.1714, 0.6009, 0.4727]]}}, "values": {"formation_energy_eV_per_atom": -2.52, "energy_above_hull_meV_per_atom": 4, "cohesive_energy_eV_per_atom": 3.77, "band_gap_eV": 5.8, "gap_is_direct": true, "least_direct_gap_eV": 5.8, "density_g_per_cm3": 3.33, "volume_Å3_per_atom": 14.05, "magnetic_order": "none", "formation_energy_with_spin_orbit_eV_per_atom": -2.515, "band_gap_with_spin_orbit_eV": 5.8, "least_direct_gap_with_spin_orbit_eV": 5.8, "dimensions_of_bonding": 3, "is_polar": false, "nearest_neighbours_Å": {"H–F": 0.96, "Sb–F": 1.85, "Mg–F": 1.96}, "neighbours": {"Mg": "6 F (2 at 1.96, 2 at 1.98 and 2 at 2.01 Å) [MgF₆ octahedron, angles 88 to 94°]", "Sb1 and Sb2": "6 F at 1.85 to 1.96 Å [SbF₆ octahedron, angles 85 to 98°]", "H": "1 F at 0.96 Å, facing 1 F at 1.52 Å (F–H···F 175°)", "F1, F3, F8 and F9": "1 Sb at 1.85 to 1.88 Å", "F2, F4 and F6": "1 Sb at 1.93 to 1.96 Å and 1 Mg at 1.96 to 2.01 Å", "F5": "1 H at 1.52 Å (bonded to another atom) and 1 Sb at 1.91 Å", "F7": "1 H at 0.96 Å and 1 Mg at 1.98 Å"}, "shortest_distances_of_other_pairs_Å": {"Mg–Sb": 3.73}, "lowest_mixture_of_other_formulas": [{"formula": "MgSb2H4F16", "space_group": "P-1", "share_of_atoms": 0.605, "formation_energy_eV_per_atom": -2.374, "structure_is_by_analogy": true}, {"formula": "MgSb2F12", "space_group": "P-1", "share_of_atoms": 0.395, "formation_energy_eV_per_atom": -2.753, "structure_is_by_analogy": true}], "energy_above_that_mixture_meV_per_atom": 4}, "measured": ["Measured at an unlisted temperature: a = 12.491 Å, b = 12.302 Å and c = 6.991 Å (Turičnik et al., Journal of Fluorine Chemistry 121, 245, 2003; COD 1535775). The relaxed volume is 0.6% smaller. In the measured cell, the relaxed fractional coordinates put every atom but H within 0.26 Å of its measured place, and every H within 0.63 Å. A measured place of H is often rough, above all where it was found with X-rays, which hardly see H and put it too near the atom that it is bonded to.", "Measured: volume 14.14 Å³/atom (diffraction)."], "notes_on_the_results": {"notes": ["DFT reaches this structure both by itself and after a learned potential has taken the relaxation's first steps. No distortion of lower symmetry was looked for, except any that an order of spins or orbitals brings, so the crystal may be unstable against one.", "Through its 6 F, Mg shares corners with 4 Sb. Through its 6 F, each Sb shares corners with 2 Mg.", "The relaxed crystal is itself among the listed phases, one from the Materials Project, and the Materials Project or the COD lists a sample in its space group.", "No moments survive from a start with parallel spins.", "The band gap is direct, at Γ. The valence bands are as high at the zone-boundary point k = (0, 0, 0.5), to within 0.01 eV. Here k is in the reciprocal axes of the conventional cell."]}, "run_times": {"relaxation_and_ground_state": ["The learned potential PET-MAD, first guess at the structure, which DFT may not use (76 atoms): 21 s on 4 vCPUs (Intel Xeon).", "r²SCAN single point, 4 runs (76 atoms): from 14 s (12 k-points) to 27 s (54 k-points) on 16 vCPUs (AMD EPYC), summing to 79 s.", "r²SCAN relaxation, 2 runs (76 atoms): 26 s (12 k-points, 8 steps) and 30 s (8 k-points, 6 steps) on 16 vCPUs (AMD EPYC).", "r²SCAN single point with band energies, 2 runs (76 atoms, 8 k-points): 20 s (bands at 16 k-points) and 63 s (bands at 47 k-points) on 16 vCPUs (AMD EPYC).", "r²SCAN+SOC single point with band energies, 2 runs (76 atoms, 12 k-points, bands at 12 k-points): 83 to 96 s each on 16 vCPUs (AMD EPYC).", "Together these used 1.8 vCPU-hours."]}}